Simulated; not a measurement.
{"formula": "Ca(SCN)2", "space_group": "C2/c", "property": "electric field gradients and quadrupole couplings", "method": {"name": "r²SCAN", "program": "dft", "known_error": "In our tests on 74 crystals, 83 quadrupole couplings of various elements lay typically 10% from the measured ones, and within 25% four times in five, though small ones can be far off."}, "notes": ["The gradients are for atoms at rest. Vzz is the tensor's principal value of largest size. A coupling is the size of eQVzz/h, for the isotope's tabulated quadrupole moment Q (Stone, IAEA, INDC(NDS)-0833, 2021).", "The remaining notes are on the crystal's structure and ground state.", "The gap in r²SCAN is typically 20 to 30% too narrow, by our tests."], "caution": "Some of these results are doubtful; see the notes after them.", "structure": {"cell": {"a": 9.754, "b": 6.404, "c": 7.761, "beta": 90.29}, "sites": [["Ca", "4e", 0, 0.0883, 0.25], ["C", "8f", 0.1162, 0.3599, 0.8979], ["N", "8f", 0.0566, 0.2128, 0.95], ["S", "8f", 0.2006, 0.4426, 0.3233]], "relaxed_in": "r²SCAN", "starting_structure": "a measured one from the Crystallography Open Database"}, "values": {"sites": {"Ca": {"Vzz_1e21_V_per_m2": 2.87, "asymmetry": 0.86, "isotope": "43Ca", "quadrupole_coupling_size_MHz": 2.84, "highest_NQR_line_MHz": 0.559}, "C": {"Vzz_1e21_V_per_m2": -3.72, "asymmetry": 0.22}, "N": {"Vzz_1e21_V_per_m2": -3.52, "asymmetry": 0.5, "Vzz_axis": "towards a neighbouring C", "isotope": "14N", "quadrupole_coupling_size_MHz": 1.74, "highest_NQR_line_MHz": 1.52}, "S": {"Vzz_1e21_V_per_m2": 20.9, "asymmetry": 0.1, "isotope": "33S", "quadrupole_coupling_size_MHz": 35.0, "highest_NQR_line_MHz": 17.5}}}, "ground_state": {"method": "r²SCAN", "program": "dft", "energy_above_hull_meV_per_atom": 193, "magnetic_order": "none"}, "notes_on_the_results": {"notes": ["By Löwdin's projections, N's p orbital along the axis of Vzz holds 1.42 electrons, and the two across it 1.26 each on average. These counts move charge from anions to cations, so they compare only between sites with like neighbours, and to about 0.03 electron. In our tests an imbalance of under 0.2 electron followed the gradient poorly.", "Where the asymmetry is near 1, Vzz's sign and axis say little."]}, "run_times": {"this_property": ["r²SCAN single point with electric field gradients (14 atoms, 160 k-points): 15 s on 4 vCPUs (AMD EPYC).", "r²SCAN single point (14 atoms, 160 k-points): 18 s on 4 vCPUs (AMD EPYC).", "Together these used 2.2 vCPU-minutes."]}}